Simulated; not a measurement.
{"formula": "BaAg2PbF8", "space_group": "I-4", "property": "relaxed structure and formation energy", "method": {"name": "r²SCAN", "program": "dft", "known_error": "On oxides and halides in our tests, it missed measured formation enthalpies by 0.07 eV per atom and volumes by 1% on average. Its competing phases and elements may have used any of our builds. Put on one zero, their energies agreed within 0.13 meV per atom in nine of ten, but about one magnetic run in fifty ended in another state."}, "notes": ["A learned potential took the relaxation's first steps, and DFT finished it. No distortion of lower symmetry was looked for, except any that an order of spins or orbitals brings, so the crystal may be unstable against one.", "The values with spin–orbit coupling rest on a further run, with no atom moved. All the others leave it out. In our tests on four compounds of Pb, formation energies lay 0.12 eV per atom below measured enthalpies on average without the coupling, and 0.03 below with it.", "The hull is built from a list of measured and predicted phases of these elements, in the same method. Most of those were relaxed by a learned potential and then loosely by DFT, which in a few left the potential's cell as it was.", "In our tests the cohesive energies of 22 transition metals missed by 0.4 eV per atom on average, and a compound carries its elements' errors in proportion.", "Without spin–orbit coupling, which lowers free atoms of Tl, Pb, Bi and Po, the cohesive energy is too high.", "A label such as Ag1 counts that element's sites, in the structure's order.", "The formation energy is relative to fcc Ag, bcc Ba, fcc Pb and F₂ molecules.", "Our list of phases has no other structure of this formula, so none was compared.", "r²SCAN puts Cu's and Ag's filled d levels too high, so such a compound's gap is typically 1 to 2 eV too narrow, and can close."], "structure": {"cell": {"a": 5.903, "c": 11.258}, "sites": [["Ag", "2a", 0, 0, 0], ["Ag", "2c", 0, 0.5, 0.25], ["Ba", "2b", 0, 0, 0.5], ["Pb", "2d", 0, 0.5, 0.75], ["F", "8g", 0.142, 0.3159, 0.9033], ["F", "8g", 0.2047, 0.2203, 0.6808]], "relaxed_in": "r²SCAN", "before_relaxation": {"source": "a calculated one from the Alexandria database", "space_group": "I-4", "cell": {"a": 5.998, "c": 11.482}, "sites": [["Ag", "2a", 0, 0, 0], ["Ag", "2c", 0, 0.5, 0.25], ["Ba", "2b", 0, 0, 0.5], ["Pb", "2d", 0, 0.5, 0.75], ["F", "8g", 0.1414, 0.3151, 0.9053], ["F", "8g", 0.2037, 0.2144, 0.6818]]}}, "values": {"formation_energy_eV_per_atom": -2.324, "energy_above_hull_meV_per_atom": 55, "cohesive_energy_eV_per_atom": 3.79, "band_gap_eV": 0.77, "gap_is_direct": true, "least_direct_gap_eV": 0.77, "density_g_per_cm3": 6.03, "volume_Å3_per_atom": 16.35, "magnetic_order": "none", "formation_energy_with_spin_orbit_eV_per_atom": -2.296, "band_gap_with_spin_orbit_eV": 0.73, "least_direct_gap_with_spin_orbit_eV": 0.73, "dimensions_of_bonding": 3, "is_polar": false, "nearest_neighbours_Å": {"Pb–F": 2.19, "Ag–F": 2.31, "Ba–F": 2.61}, "neighbours": {"Ag1": "4 F at 2.32 Å [AgF₄ tetrahedron, angles 103 to 124°]", "Ag2": "4 F at 2.31 Å [AgF₄, with angles of 97 and 141°]", "Ba": "8 F (4 at 2.61 and 4 at 2.70 Å)", "Pb": "8 F (4 at 2.19 and 4 at 2.21 Å) [PbF₈ triangular dodecahedron]", "F1": "1 Pb at 2.21 Å, 1 Ag at 2.32 Å (Pb–F–Ag 129°) and 1 Ba at 2.61 Å", "F2": "1 Pb at 2.19 Å, 1 Ag at 2.31 Å (Pb–F–Ag 136°) and 1 Ba at 2.70 Å"}, "lowest_mixture_of_other_formulas": [{"formula": "Ba2PbF8", "space_group": "Pnma", "share_of_atoms": 0.458, "formation_energy_eV_per_atom": -3.332, "structure_is_by_analogy": true}, {"formula": "Ag3F4", "space_group": "I-42d", "share_of_atoms": 0.292, "formation_energy_eV_per_atom": -1.241, "structure_is_by_analogy": true}, {"formula": "AgPbF4", "space_group": "I4/mcm", "share_of_atoms": 0.25, "formation_energy_eV_per_atom": -1.962, "structure_is_from": "Alexandria"}], "energy_above_that_mixture_meV_per_atom": 55}, "notes_on_the_results": {"notes": ["Through its 4 F, each Ag shares corners with 4 Ba and 4 Pb. Through its 8 F, Ba shares edges with 4 Pb, and corners with 8 Ag. Through its 8 F, Pb shares edges with 4 Ba, and corners with 8 Ag.", "No lower state came from starting with parallel or opposed spins.", "The band gap is direct, at Γ.", "Spin–orbit coupling changes the gap by at most a third, and on average narrows the direct gaps by under a third of the least one, so the bands are taken not to be inverted by it."]}, "run_times": {"relaxation_and_ground_state": ["The learned potential PET-MAD, first guess at the structure, which DFT may not use (12 atoms): 7 s on 4 vCPUs (AMD EPYC).", "r²SCAN single point, 6 runs (12 atoms): from 9 s (75 k-points) to 24 s (256 k-points) on 4 vCPUs (Intel Xeon), summing to 94 s.", "r²SCAN relaxation (12 atoms, 5×5×5 k-mesh, 6 steps): 14 s on 16 vCPUs (Intel Xeon).", "r²SCAN single point with band energies (12 atoms, 128 k-points, bands at 97 k-points): 12 s on 16 vCPUs (Intel Xeon).", "r²SCAN single point with band energies (12 atoms, 128 k-points, bands at 3 k-points): 17 s on 4 vCPUs (Intel Xeon).", "r²SCAN+SOC single point with band energies, 2 runs (12 atoms, 75 k-points): 9 s (bands at 9 k-points) and 21 s (with a search for the band edges over many further k-points) on 16 vCPUs.", "Together these used 23 vCPU-minutes."]}}